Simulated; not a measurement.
{"formula": "Y3ScRu4", "space_group": "P4/mmm", "property": "Bader charges", "method": {"name": "r²SCAN, with Bader's analysis of the density", "program": "our DFT code", "known_error": "In our tests on over 100 crystals, our DFT code's and VASP's mean charges of an element differed by 0.01 e in the median, and by about 0.3 e at most, in perchlorates, where our DFT code's match a calculation with all the electrons."}, "notes": ["A Bader charge is not an oxidation state: in a salt it's usually smaller, and in an alloy it also counts how the atoms share the space.", "Our own script averages the atoms' charges, and gives any maximum of the density on a bond between two like atoms of a non-metal or metalloid to those atoms.", "Electrons between the atoms, as in an electride, count as an atom's unless the density has a maximum there."], "structure": {"cell": {"a": 3.34, "c": 13.397}, "sites": [["Y", "1a", 0, 0, 0], ["Y", "2g", 0, 0, 0.256], ["Sc", "1b", 0, 0, 0.5], ["Ru", "2h", 0.5, 0.5, 0.1281], ["Ru", "2h", 0.5, 0.5, 0.3854]], "relaxed_in": "r²SCAN", "starting_structure": "a calculated one from the Alexandria database"}, "values": {"mean_charges_e": {"Y": 1.48, "Sc": 1.51, "Ru": -1.49}, "mean_basin_volumes_Å3": {"Y": 14.2, "Sc": 10.4, "Ru": 24.1}}, "ground_state": {"method": "r²SCAN", "program": "our DFT code", "energy_above_hull_meV_per_atom": 48, "magnetic_order": "none"}, "run_times": {"this_property": ["Our DFT code, r²SCAN single point with Bader charges (8 atoms, 576 k-points): 22 s on 4 vCPUs (AMD EPYC)."]}}